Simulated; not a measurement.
{"material": "amorphous Ga₀.₈Ti₀.₂O₁.₁₆N₀.₂₉ on SiGe₃", "family": "amorphous insulators on silicon, germanium and other cubic channels", "design": {"channel": "SiGe3", "host": "Ga", "guest": "Ti", "share": 0.2, "nitrogen": 0.2}, "what": "one periodic stack of amorphous Ga₀.₈Ti₀.₂O₁.₁₆N₀.₂₉ and SiGe₃(001), with two interfaces", "formula": "Ga48Ti12Ge64N20O82Si24", "method": "A stack is periodic, with two abrupt interfaces on SiGe₃(001), and has no native oxide, interlayer, hydrogen or fixed charge. The insulator has just enough extra anions to take the electrons of the faces' cut bonds. The channel is an unstrained, ordered cell of eight atoms, and not a random alloy. The insulator was melted and quenched between the faces by the learned potential PET-MAD, with every mass set to 25 u, under restraints that keep the channel whole, its back bonds free of anions, the anions apart and the film unpolarised. Then r²SCAN relaxed it for up to about eight steps at one k-point, with the channel's inner planes held, and lined up the two sides by the potentials at their atoms. The insulator's edges are medians over 6 cells of the glass alone, which PET-MAD quenched and r²SCAN relaxed. They are from PBE0 with 1/ε∞ of exact exchange, in one snapshot of PET-MAD's zero-point and 300 K vibrations. The channel's edges are HSE06's at r²SCAN's lattice, with the valence edge raised as spin–orbit coupling raises r²SCAN's. The code is our DFT code, but for the channel's lattice and spin–orbit shift and the glass's ε∞, which are VASP's.", "check_against_measurements": {"summary": "This method failed its check, against internal photoemission from one group on 12 channels and photoemission from seven groups on silicon. Between channels, a change in the insulator's conduction edge over the channel's valence edge was 0.68 eV off (root mean square), where 0.5 was allowed and predicting no change gives 0.70. A change of insulator was 0.69 eV off for electrons, against 0.64, and 0.87 for holes, against 0.92. Without silica, both were about twice as far off as predicting no change. Against internal photoemission, the conduction edges of insulators other than silica lay 0.5 eV too low on silicon, on average, and 0.5 eV too high on germanium. Barriers for holes were 0.7 eV too high on average, and Al₂O₃'s and HfO₂'s on silicon 0.9 to 2.3 eV too high. Nine of the alloy channels weren't compared, SiGe among them. The channel's gap, which the barrier for electrons subtracts, is unchecked, as are the density, the permittivity and the bonds.", "properties": {}}, "caveats": ["The potential feels no long-range field, and it sets where the ions near the interface end up, and so the interface's dipole. Melting eight pairs again in r²SCAN moved their mean barriers by up to 0.7 eV, and the standard errors leave that out.", "A stack has a gap if r²SCAN gives it over 0.3 eV at its one k-point. The others are averaged in, and the mean is unsound if they are the majority.", "By our own rule, a cell is partly crystallised if its cations' strongest Bragg peak is over half a perfect crystal's. Glassy ones have 0.15 to 0.4 of it, and some lie between.", "The hybrid's gaps of these glasses can miss those of real films by about 2 eV either way. Silica's is 9.9 eV against a measured 8.9 (Afanas'ev and Stesmans, 2000)."], "this_stack": {"electron_barrier_ev": 0.62, "hole_barrier_ev": 2.851, "r2scan_gap_at_one_k_point_ev": 0.462}, "mean_of_all_stacks": {"electron_barrier_ev": 0.581, "hole_barrier_ev": 2.89, "percent_with_a_gap": 90.0}, "partly_crystallised": false, "strongest_bragg_peak_of_the_cations": 0.202, "mean_atom_of_the_channel_faces": {"bonds_to_insulator_anions": 1.938, "bonds_to_insulator_cations": 0.062, "bonds_along_the_face": 0.0, "share_with_under_four_bonds": 0.125}, "largest_force_left_ev_angstrom": 0.074, "quench_ps": 14.7, "structure_from_learned_potential": {"lattice_angstrom": [[11.229, 0.0, 0.0], [0.0, 11.229, 0.0], [0.0, 0.0, 33.29]], "sites_fractional": [["Ge", 0.0133, 0.0464, 0.4258], ["Ge", 0.2413, 0.2233, 0.4177], ["Ge", 0.0208, 0.4917, 0.4231], ["Ge", 0.2243, 0.7082, 0.4193], ["Ge", 0.5313, 0.0042, 0.4183], ["Ge", 0.7459, 0.2396, 0.4289], ["Ge", 0.5123, 0.518, 0.4365], ["Ge", 0.7124, 0.7444, 0.4248], ["Ge", 0.3771, 0.1091, 0.3772], ["Ge", 0.3771, 0.6052, 0.3794], ["Ge", 0.8703, 0.1344, 0.3773], ["Ge", 0.8652, 0.616, 0.3868], ["Si", 0.1361, 0.3723, 0.3763], ["Si", 0.1206, 0.8793, 0.386], ["Si", 0.6213, 0.3783, 0.3858], ["Si", 0.6317, 0.8722, 0.373], ["Si", 0.2444, 0.988, 0.3385], ["Si", 0.2504, 0.4975, 0.3356], ["Si", 0.7535, 0.0013, 0.3361], ["Si", 0.7449, 0.4953, 0.3411], ["Ge", 0.0027, 0.2539, 0.3368], ["Ge", 0.9943, 0.7505, 0.3427], ["Ge", 0.5004, 0.254, 0.3402], ["Ge", 0.4947, 0.746, 0.3379], ["Ge", 0.1264, 0.1236, 0.2952], ["Ge", 0.3736, 0.3764, 0.2952], ["Ge", 0.1264, 0.6236, 0.2952], ["Ge", 0.3736, 0.8764, 0.2952], ["Ge", 0.6264, 0.1236, 0.2952], ["Ge", 0.8736, 0.3764, 0.2952], ["Ge", 0.6264, 0.6236, 0.2952], ["Ge", 0.8736, 0.8764, 0.2952], ["Ge", 0.0014, 0.9986, 0.252], ["Ge", 0.2486, 0.2514, 0.252], ["Ge", 0.0014, 0.4986, 0.252], ["Ge", 0.2486, 0.7514, 0.252], ["Ge", 0.5014, 0.9986, 0.252], ["Ge", 0.7486, 0.2514, 0.252], ["Ge", 0.5014, 0.4986, 0.252], ["Ge", 0.7486, 0.7514, 0.252], ["Ge", 0.3736, 0.1236, 0.2099], ["Ge", 0.3736, 0.6236, 0.2099], ["Ge", 0.8736, 0.1236, 0.2099], ["Ge", 0.8736, 0.6236, 0.2099], ["Si", 0.1264, 0.3764, 0.2099], ["Si", 0.1264, 0.8764, 0.2099], ["Si", 0.6264, 0.3764, 0.2099], ["Si", 0.6264, 0.8764, 0.2099], ["Si", 0.2486, 0.9986, 0.1687], ["Si", 0.2486, 0.4986, 0.1687], ["Si", 0.7486, 0.9986, 0.1687], ["Si", 0.7486, 0.4986, 0.1687], ["Ge", 0.0014, 0.2514, 0.1687], ["Ge", 0.0014, 0.7514, 0.1687], ["Ge", 0.5014, 0.2514, 0.1687], ["Ge", 0.5014, 0.7514, 0.1687], ["Ge", 0.1264, 0.1236, 0.1265], ["Ge", 0.3736, 0.3764, 0.1265], ["Ge", 0.1264, 0.6236, 0.1265], ["Ge", 0.3736, 0.8764, 0.1265], ["Ge", 0.6264, 0.1236, 0.1265], ["Ge", 0.8736, 0.3764, 0.1265], ["Ge", 0.6264, 0.6236, 0.1265], ["Ge", 0.8736, 0.8764, 0.1265], ["Ge", 0.005, 0.9998, 0.0837], ["Ge", 0.2491, 0.2541, 0.0801], ["Ge", 0.0093, 0.4996, 0.0809], ["Ge", 0.2476, 0.7516, 0.0836], ["Ge", 0.5039, 0.0043, 0.0824], ["Ge", 0.7526, 0.2485, 0.0827], ["Ge", 0.5114, 0.4941, 0.0846], ["Ge", 0.7528, 0.7482, 0.0815], ["Ge", 0.3792, 0.1295, 0.038], ["Ge", 0.3887, 0.6282, 0.0472], ["Ge", 0.8865, 0.1286, 0.0414], ["Ge", 0.8855, 0.6248, 0.0379], ["Si", 0.1439, 0.3929, 0.0347], ["Si", 0.1296, 0.8816, 0.0413], ["Si", 0.6428, 0.3831, 0.0408], ["Si", 0.6434, 0.8921, 0.0418], ["Si", 0.2734, 0.9781, 0.001], ["Si", 0.3027, 0.5091, 0.9976], ["Si", 0.7859, 0.9906, 0.9992], ["Si", 0.7828, 0.4818, 0.9966], ["Ge", 0.9863, 0.2811, 0.9988], ["Ge", 0.9963, 0.7752, 0.9958], ["Ge", 0.5005, 0.2792, 0.9989], ["Ge", 0.4919, 0.781, 0.0085], ["N", 0.1153, 0.1601, 0.4462], ["Ga", 0.9942, 0.5042, 0.7682], ["O", 0.0096, 0.074, 0.7288], ["Ga", 0.0724, 0.1199, 0.9098], ["O", 0.707, 0.9966, 0.8795], ["Ti", 0.4553, 0.8249, 0.8451], ["O", 0.3457, 0.9481, 0.8261], ["N", 0.9613, 0.1783, 0.629], ["O", 0.1177, 0.6084, 0.441], ["O", 0.2926, 0.0551, 0.7501], ["O", 0.5478, 0.1483, 0.7847], ["O", 0.3312, 0.2167, 0.818], ["N", 0.91, 0.9593, 0.6696], ["O", 0.648, 0.5972, 0.618], ["Ga", 0.7944, 0.534, 0.6356], ["O", 0.2235, 0.5945, 0.6459], ["Ga", 0.2332, 0.4679, 0.8757], ["Ga", 0.9462, 0.8347, 0.6331], ["O", 0.0226, 0.2265, 0.9479], ["O", 0.7338, 0.071, 0.9637], ["Ti", 0.5462, 0.3434, 0.7825], ["Ga", 0.203, 0.7185, 0.7308], ["O", 0.3636, 0.2677, 0.4464], ["N", 0.6477, 0.818, 0.5753], ["Ga", 0.2367, 0.3441, 0.7831], ["O", 0.4186, 0.0184, 0.6657], ["Ga", 0.4271, 0.4841, 0.7203], ["Ga", 0.8893, 0.9493, 0.7269], ["Ti", 0.4035, 0.341, 0.6464], ["O", 0.3019, 0.4095, 0.6846], ["Ga", 0.4761, 0.7721, 0.4733], ["O", 0.574, 0.4898, 0.7503], ["N", 0.4541, 0.4859, 0.4841], ["O", 0.7486, 0.0004, 0.7527], ["N", 0.5239, 0.5487, 0.9047], ["O", 0.2453, 0.0228, 0.9551], ["Ga", 0.6211, 0.896, 0.7658], ["Ga", 0.3983, 0.0833, 0.7944], ["Ga", 0.3825, 0.9807, 0.9249], ["O", 0.2344, 0.4754, 0.8193], ["Ga", 0.4888, 0.601, 0.6306], ["N", 0.4775, 0.8671, 0.7398], ["O", 0.7013, 0.04, 0.6155], ["Ti", 0.7249, 0.8253, 0.8574], ["Ga", 0.1333, 0.0737, 0.7652], ["O", 0.9501, 0.0074, 0.9005], ["Ga", 0.188, 0.9387, 0.8477], ["N", 0.5777, 0.6698, 0.4436], ["O", 0.4484, 0.0964, 0.8898], ["O", 0.4031, 0.4093, 0.983], ["N", 0.0821, 0.8084, 0.8643], ["O", 0.884, 0.4418, 0.6027], ["O", 0.0886, 0.9646, 0.803], ["O", 0.7422, 0.4238, 0.674], ["O", 0.9762, 0.9456, 0.5842], ["O", 0.153, 0.8282, 0.5228], ["O", 0.1998, 0.0817, 0.8787], ["Ga", 0.9482, 0.5186, 0.8519], ["O", 0.0841, 0.763, 0.6171], ["O", 0.1284, 0.4332, 0.7468], ["O", 0.0336, 0.4088, 0.6675], ["Ti", 0.8816, 0.3216, 0.9165], ["O", 0.98, 0.2266, 0.8744], ["Ga", 0.0594, 0.2732, 0.486], ["O", 0.7176, 0.5665, 0.9635], ["O", 0.3695, 0.835, 0.8987], ["Ti", 0.0147, 0.7932, 0.8108], ["O", 0.4835, 0.9312, 0.4615], ["Ti", 0.2882, 0.0502, 0.6241], ["Ga", 0.3314, 0.2019, 0.8731], ["Ti", 0.8285, 0.0937, 0.871], ["O", 0.1603, 0.3746, 0.5955], ["N", 0.3167, 0.3461, 0.8996], ["Ga", 0.2949, 0.6191, 0.7984], ["Ga", 0.2448, 0.5204, 0.5964], ["N", 0.87, 0.3758, 0.9736], ["O", 0.5625, 0.2759, 0.6147], ["O", 0.1782, 0.7385, 0.7854], ["Ga", 0.265, 0.7134, 0.5183], ["O", 0.4078, 0.7357, 0.6145], ["Ga", 0.9444, 0.839, 0.9091], ["Ga", 0.6501, 0.2889, 0.6619], ["N", 0.8508, 0.5548, 0.7401], ["O", 0.3175, 0.6007, 0.7427], ["O", 0.52, 0.0027, 0.9548], ["Ga", 0.3615, 0.9485, 0.7121], ["Ga", 0.4638, 0.3939, 0.9222], ["Ga", 0.2104, 0.2593, 0.5562], ["O", 0.7254, 0.1652, 0.6848], ["Ti", 0.656, 0.6707, 0.927], ["O", 0.7617, 0.2136, 0.9013], ["O", 0.5757, 0.752, 0.8794], ["O", 0.2871, 0.6007, 0.9607], ["O", 0.3622, 0.8642, 0.9942], ["Ga", 0.728, 0.4427, 0.7302], ["O", 0.7261, 0.0598, 0.5233], ["Ga", 0.1569, 0.4906, 0.6912], ["Ga", 0.9741, 0.2437, 0.8177], ["O", 0.0764, 0.6353, 0.7086], ["Ga", 0.0362, 0.081, 0.6718], ["N", 0.5495, 0.2621, 0.9465], ["O", 0.0237, 0.2242, 0.5395], ["Ga", 0.3634, 0.353, 0.4934], ["Ga", 0.3968, 0.6678, 0.9219], ["Ga", 0.5575, 0.9792, 0.6386], ["Ga", 0.6727, 0.9764, 0.5638], ["Ga", 0.7187, 0.1525, 0.771], ["Ti", 0.5576, 0.5809, 0.8458], ["Ga", 0.2465, 0.7587, 0.6389], ["O", 0.4048, 0.4713, 0.6113], ["O", 0.8553, 0.8498, 0.8252], ["O", 0.2549, 0.8248, 0.6927], ["N", 0.9574, 0.6325, 0.8096], ["O", 0.3099, 0.7324, 0.4637], ["Ga", 0.5531, 0.7488, 0.7093], ["Ti", 0.0048, 0.3518, 0.6199], ["Ga", 0.4741, 0.1799, 0.5799], ["N", 0.433, 0.6752, 0.823], ["Ga", 0.9122, 0.6782, 0.7054], ["O", 0.2003, 0.3387, 0.5074], ["Ga", 0.6993, 0.7575, 0.6236], ["O", 0.2334, 0.5887, 0.5494], ["Ti", 0.6056, 0.1109, 0.9282], ["O", 0.2758, 0.6281, 0.8848], ["O", 0.8455, 0.4484, 0.8881], ["O", 0.9234, 0.024, 0.4679], ["Ga", 0.4779, 0.8337, 0.5732], ["N", 0.8472, 0.6986, 0.6512], ["O", 0.4234, 0.7701, 0.5266], ["N", 0.7053, 0.3117, 0.764], ["O", 0.9522, 0.4009, 0.8112], ["N", 0.7887, 0.767, 0.9061], ["O", 0.8412, 0.1414, 0.8156], ["O", 0.2548, 0.8987, 0.6048], ["O", 0.7041, 0.6508, 0.8281], ["O", 0.3866, 0.3627, 0.7598], ["O", 0.3813, 0.2578, 0.543], ["O", 0.1137, 0.2215, 0.7897], ["N", 0.4832, 0.0105, 0.5858], ["Ga", 0.7653, 0.9947, 0.4755], ["O", 0.592, 0.8922, 0.8203], ["O", 0.8816, 0.8901, 0.9843], ["O", 0.0762, 0.5239, 0.8873], ["Ga", 0.1169, 0.862, 0.5722], ["O", 0.549, 0.4242, 0.8305], ["O", 0.937, 0.8026, 0.7452], ["Ga", 0.1297, 0.6833, 0.903], ["O", 0.3438, 0.2114, 0.621], ["O", 0.7467, 0.8364, 0.4658], ["Ga", 0.0111, 0.1065, 0.5772], ["O", 0.4932, 0.6116, 0.6863], ["O", 0.6611, 0.0896, 0.4382], ["O", 0.612, 0.838, 0.6638], ["O", 0.5282, 0.7316, 0.9584], ["Ga", 0.7952, 0.6653, 0.7816], ["O", 0.5125, 0.3439, 0.6871], ["O", 0.9757, 0.3974, 0.4624], ["O", 0.6895, 0.7519, 0.7467], ["N", 0.046, 0.7581, 0.9446], ["O", 0.1824, 0.109, 0.5808], ["Ga", 0.8185, 0.0935, 0.6475], ["O", 0.1931, 0.0615, 0.6672]]}, "structure_after_r2scan": {"lattice_angstrom": [[11.229, 0.0, 0.0], [0.0, 11.229, 0.0], [0.0, 0.0, 33.29]], "sites_fractional": [["Ge", 0.0092, 0.0458, 0.4243], ["Ge", 0.2389, 0.2211, 0.4178], ["Ge", 0.0154, 0.491, 0.4213], ["Ge", 0.2188, 0.707, 0.419], ["Ge", 0.5267, 0.9997, 0.4185], ["Ge", 0.7374, 0.2389, 0.4358], ["Ge", 0.504, 0.5144, 0.4364], ["Ge", 0.7064, 0.7392, 0.4242], ["Ge", 0.3748, 0.108, 0.3776], ["Ge", 0.3747, 0.6091, 0.3777], ["Ge", 0.8598, 0.1436, 0.3777], ["Ge", 0.8603, 0.6142, 0.3866], ["Si", 0.1356, 0.372, 0.377], ["Si", 0.1167, 0.8786, 0.3838], ["Si", 0.6224, 0.3697, 0.3841], ["Si", 0.6305, 0.872, 0.3734], ["Si", 0.2447, 0.988, 0.3382], ["Si", 0.2491, 0.4955, 0.3355], ["Si", 0.7533, 0.0018, 0.3366], ["Si", 0.742, 0.4934, 0.3406], ["Ge", 0.0019, 0.2527, 0.3373], ["Ge", 0.9914, 0.7475, 0.3421], ["Ge", 0.4982, 0.2511, 0.3396], ["Ge", 0.4963, 0.7471, 0.3372], ["Ge", 0.1264, 0.1236, 0.2952], ["Ge", 0.3736, 0.3764, 0.2952], ["Ge", 0.1264, 0.6236, 0.2952], ["Ge", 0.3736, 0.8764, 0.2952], ["Ge", 0.6264, 0.1236, 0.2952], ["Ge", 0.8736, 0.3764, 0.2952], ["Ge", 0.6264, 0.6236, 0.2952], ["Ge", 0.8736, 0.8764, 0.2952], ["Ge", 0.0014, 0.9986, 0.252], ["Ge", 0.2486, 0.2514, 0.252], ["Ge", 0.0014, 0.4986, 0.252], ["Ge", 0.2486, 0.7514, 0.252], ["Ge", 0.5014, 0.9986, 0.252], ["Ge", 0.7486, 0.2514, 0.252], ["Ge", 0.5014, 0.4986, 0.252], ["Ge", 0.7486, 0.7514, 0.252], ["Ge", 0.3736, 0.1236, 0.2099], ["Ge", 0.3736, 0.6236, 0.2099], ["Ge", 0.8736, 0.1236, 0.2099], ["Ge", 0.8736, 0.6236, 0.2099], ["Si", 0.1264, 0.3764, 0.2099], ["Si", 0.1264, 0.8764, 0.2099], ["Si", 0.6264, 0.3764, 0.2099], ["Si", 0.6264, 0.8764, 0.2099], ["Si", 0.2486, 0.9986, 0.1687], ["Si", 0.2486, 0.4986, 0.1687], ["Si", 0.7486, 0.9986, 0.1687], ["Si", 0.7486, 0.4986, 0.1687], ["Ge", 0.0014, 0.2514, 0.1687], ["Ge", 0.0014, 0.7514, 0.1687], ["Ge", 0.5014, 0.2514, 0.1687], ["Ge", 0.5014, 0.7514, 0.1687], ["Ge", 0.1264, 0.1236, 0.1265], ["Ge", 0.3736, 0.3764, 0.1265], ["Ge", 0.1264, 0.6236, 0.1265], ["Ge", 0.3736, 0.8764, 0.1265], ["Ge", 0.6264, 0.1236, 0.1265], ["Ge", 0.8736, 0.3764, 0.1265], ["Ge", 0.6264, 0.6236, 0.1265], ["Ge", 0.8736, 0.8764, 0.1265], ["Ge", 0.9997, 0.0023, 0.084], ["Ge", 0.2455, 0.2547, 0.0805], ["Ge", 0.0044, 0.5007, 0.0811], ["Ge", 0.2445, 0.7529, 0.0844], ["Ge", 0.5006, 0.0049, 0.0829], ["Ge", 0.7492, 0.2499, 0.083], ["Ge", 0.5082, 0.4951, 0.0853], ["Ge", 0.7498, 0.7489, 0.082], ["Ge", 0.372, 0.1266, 0.0383], ["Ge", 0.3795, 0.6232, 0.0479], ["Ge", 0.8767, 0.1258, 0.0405], ["Ge", 0.8745, 0.6208, 0.0373], ["Si", 0.1326, 0.3887, 0.0345], ["Si", 0.1217, 0.8803, 0.042], ["Si", 0.6328, 0.3797, 0.0407], ["Si", 0.6334, 0.8866, 0.0417], ["Si", 0.2653, 0.9751, 0.0021], ["Si", 0.2898, 0.5032, 0.9991], ["Si", 0.7697, 0.9891, 0.9993], ["Si", 0.7675, 0.4784, 0.9961], ["Ge", 0.9736, 0.278, 0.9976], ["Ge", 0.9916, 0.7685, 0.9973], ["Ge", 0.4895, 0.2756, 0.9991], ["Ge", 0.4802, 0.7756, 0.0094], ["N", 0.1086, 0.1591, 0.4449], ["Ga", 0.9686, 0.4986, 0.7679], ["O", 0.9845, 0.0671, 0.7263], ["Ga", 0.0459, 0.1124, 0.9083], ["O", 0.6814, 0.9889, 0.8785], ["Ti", 0.4316, 0.8177, 0.8448], ["O", 0.3246, 0.9427, 0.8252], ["N", 0.9418, 0.1708, 0.6261], ["O", 0.1131, 0.6068, 0.4397], ["O", 0.2662, 0.0513, 0.7494], ["O", 0.5223, 0.143, 0.7853], ["O", 0.3046, 0.2109, 0.8177], ["N", 0.8857, 0.9539, 0.6668], ["O", 0.6234, 0.5903, 0.6174], ["Ga", 0.77, 0.5257, 0.6346], ["O", 0.1996, 0.5903, 0.6439], ["Ga", 0.2079, 0.465, 0.8757], ["Ga", 0.9224, 0.825, 0.6326], ["O", 0.0031, 0.2223, 0.9463], ["O", 0.7159, 0.064, 0.9627], ["Ti", 0.5184, 0.3362, 0.7818], ["Ga", 0.1793, 0.7113, 0.7283], ["O", 0.3582, 0.251, 0.4501], ["N", 0.631, 0.813, 0.5758], ["Ga", 0.2105, 0.3394, 0.7826], ["O", 0.398, 0.019, 0.6664], ["Ga", 0.4028, 0.4774, 0.7189], ["Ga", 0.8619, 0.9446, 0.7242], ["Ti", 0.379, 0.3353, 0.6451], ["O", 0.2776, 0.4056, 0.6832], ["Ga", 0.4702, 0.7669, 0.4735], ["O", 0.5476, 0.4828, 0.7498], ["N", 0.4395, 0.4832, 0.483], ["O", 0.7222, 0.9948, 0.7512], ["N", 0.4982, 0.5416, 0.9042], ["O", 0.2337, 0.0177, 0.9564], ["Ga", 0.5948, 0.8897, 0.7647], ["Ga", 0.3719, 0.0783, 0.7934], ["Ga", 0.3648, 0.9749, 0.9245], ["O", 0.2097, 0.4704, 0.819], ["Ga", 0.4633, 0.5969, 0.6291], ["N", 0.4499, 0.863, 0.739], ["O", 0.6776, 0.0373, 0.6118], ["Ti", 0.7005, 0.8154, 0.8561], ["Ga", 0.1062, 0.07, 0.7632], ["O", 0.9223, 0.999, 0.9015], ["Ga", 0.1666, 0.9356, 0.8455], ["N", 0.5715, 0.6649, 0.4435], ["O", 0.427, 0.0928, 0.8896], ["O", 0.3887, 0.4036, 0.9832], ["N", 0.074, 0.8003, 0.8594], ["O", 0.8603, 0.4331, 0.6021], ["O", 0.064, 0.9618, 0.8015], ["O", 0.7169, 0.4186, 0.6736], ["O", 0.948, 0.9399, 0.5804], ["O", 0.1361, 0.8269, 0.5201], ["O", 0.1763, 0.0741, 0.8787], ["Ga", 0.9212, 0.5146, 0.8511], ["O", 0.0551, 0.753, 0.614], ["O", 0.1029, 0.4283, 0.7461], ["O", 0.0129, 0.3983, 0.666], ["Ti", 0.8595, 0.3151, 0.9165], ["O", 0.9565, 0.2185, 0.8734], ["Ga", 0.0484, 0.2724, 0.4838], ["O", 0.6981, 0.5599, 0.963], ["O", 0.3514, 0.8289, 0.8987], ["Ti", 0.9955, 0.7884, 0.8109], ["O", 0.4766, 0.9254, 0.4612], ["Ti", 0.2687, 0.0411, 0.6211], ["Ga", 0.3071, 0.1962, 0.873], ["Ti", 0.8031, 0.0846, 0.8703], ["O", 0.1368, 0.3713, 0.593], ["N", 0.2931, 0.3416, 0.8988], ["Ga", 0.2683, 0.6138, 0.7968], ["Ga", 0.2219, 0.5157, 0.5946], ["N", 0.8537, 0.3708, 0.9732], ["O", 0.5375, 0.2697, 0.6147], ["O", 0.1519, 0.7308, 0.7825], ["Ga", 0.253, 0.7166, 0.5174], ["O", 0.3884, 0.7353, 0.6135], ["Ga", 0.8926, 0.8443, 0.9244], ["Ga", 0.6252, 0.2836, 0.6616], ["N", 0.8257, 0.5488, 0.7394], ["O", 0.2935, 0.5937, 0.7413], ["O", 0.5023, 0.996, 0.9545], ["Ga", 0.3342, 0.9457, 0.7106], ["Ga", 0.4402, 0.3868, 0.9223], ["Ga", 0.1909, 0.2541, 0.5544], ["O", 0.703, 0.1579, 0.682], ["Ti", 0.628, 0.6605, 0.9269], ["O", 0.7399, 0.2051, 0.9008], ["O", 0.5513, 0.7405, 0.878], ["O", 0.271, 0.5952, 0.9626], ["O", 0.3501, 0.8583, 0.996], ["Ga", 0.7021, 0.4376, 0.7299], ["O", 0.7365, 0.0466, 0.5235], ["Ga", 0.1322, 0.4842, 0.6902], ["Ga", 0.9474, 0.2382, 0.817], ["O", 0.0519, 0.629, 0.706], ["Ga", 0.0169, 0.0722, 0.6693], ["N", 0.5297, 0.2561, 0.9461], ["O", 0.01, 0.2192, 0.5367], ["Ga", 0.351, 0.3494, 0.4936], ["Ga", 0.3724, 0.6617, 0.9223], ["Ga", 0.5348, 0.9777, 0.6379], ["Ga", 0.6974, 0.9543, 0.563], ["Ga", 0.6921, 0.1456, 0.7711], ["Ti", 0.5322, 0.5737, 0.8451], ["Ga", 0.2228, 0.7536, 0.6365], ["O", 0.3814, 0.4661, 0.6098], ["O", 0.8312, 0.8415, 0.8251], ["O", 0.2321, 0.8177, 0.6906], ["N", 0.9316, 0.6271, 0.8084], ["O", 0.3039, 0.7278, 0.4635], ["Ga", 0.5245, 0.745, 0.7082], ["Ti", 0.9835, 0.3447, 0.6181], ["Ga", 0.4526, 0.1726, 0.5797], ["N", 0.4067, 0.668, 0.8224], ["Ga", 0.8873, 0.6708, 0.7046], ["O", 0.1866, 0.34, 0.5063], ["Ga", 0.6745, 0.7489, 0.6249], ["O", 0.2153, 0.5958, 0.5497], ["Ti", 0.5845, 0.1054, 0.9276], ["O", 0.2492, 0.6228, 0.8868], ["O", 0.8219, 0.4402, 0.8879], ["O", 0.9214, 0.0154, 0.4661], ["Ga", 0.4608, 0.8384, 0.5728], ["N", 0.8226, 0.6903, 0.6505], ["O", 0.4118, 0.7701, 0.5265], ["N", 0.6769, 0.3044, 0.7622], ["O", 0.9262, 0.3953, 0.8108], ["N", 0.7564, 0.7625, 0.9072], ["O", 0.8144, 0.1356, 0.8151], ["O", 0.2227, 0.8908, 0.603], ["O", 0.6797, 0.6442, 0.8272], ["O", 0.3603, 0.3555, 0.7587], ["O", 0.3631, 0.253, 0.5426], ["O", 0.0865, 0.2168, 0.7884], ["N", 0.4383, 0.0055, 0.5899], ["Ga", 0.764, 0.9864, 0.4736], ["O", 0.5691, 0.8824, 0.8196], ["O", 0.8668, 0.8871, 0.9823], ["O", 0.0497, 0.5224, 0.8861], ["Ga", 0.0881, 0.8512, 0.5693], ["O", 0.5229, 0.4173, 0.8297], ["O", 0.9085, 0.7976, 0.7425], ["Ga", 0.0998, 0.6843, 0.9006], ["O", 0.3177, 0.2076, 0.6198], ["O", 0.7411, 0.8284, 0.4661], ["Ga", 0.9923, 0.1005, 0.5743], ["O", 0.4685, 0.6065, 0.685], ["O", 0.6567, 0.0827, 0.4397], ["O", 0.5884, 0.8353, 0.6633], ["O", 0.5079, 0.7263, 0.9584], ["Ga", 0.7724, 0.6624, 0.7806], ["O", 0.4875, 0.3392, 0.6865], ["O", 0.9667, 0.3971, 0.4604], ["O", 0.6611, 0.7447, 0.7463], ["N", 0.0237, 0.7573, 0.9439], ["O", 0.1629, 0.1029, 0.579], ["Ga", 0.7969, 0.0899, 0.6442], ["O", 0.1735, 0.0503, 0.6661]]}, "definitions": "The barrier for holes is the channel's valence edge less the insulator's, and that for electrons is the insulator's conduction edge less the channel's. By our own rule, the glass's valence edge passes over one filled level for every 20 anions, which in oxides usually puts it 0.2 to 0.7 eV under the highest, and with nitrogen can put it further. Its conduction edge passes over up to as many empty levels that are spread over fewer than ten atoms.", "run_times": ["r²SCAN and HSE06 on the channel's crystal in our DFT code (8 atoms): 227 s on 16 vCPUs (AMD EPYC).", "melt, quench and vibrations of the glass with PET-MAD, 6 runs (123 atoms): 2,205 to 3,035 s each on 4 vCPUs (AMD EPYC).", "r²SCAN relaxation of the glass in our DFT code, 6 runs (123 atoms): 176 to 887 s each on 16 vCPUs (AMD EPYC, Intel Xeon).", "levels of the glass in our DFT code, once with HSE06 and twice with dielectric-dependent PBE0, 6 runs (123 atoms): 501 to 968 s each on 16 vCPUs (AMD EPYC, Intel Xeon).", "melt and quench of the insulator on the channel with PET-MAD, 10 runs (250 atoms): 577 to 1,654 s each on 16 vCPUs (AMD EPYC, Intel Xeon).", "r²SCAN relaxation of the stack in our DFT code, 10 runs (250 atoms): 303 to 751 s each on 16 vCPUs (AMD EPYC, Intel Xeon)."]}